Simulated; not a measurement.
{"formula": "CdZn3Te4", "space_group": "P-43m", "property": "point defect", "of": {"defect": "Li on Cd's site"}, "method": {"name": "r²SCAN+rVV10 supercell at one k-point, searched from several starting structures in PBEsol, corrected for its size, and set against HSE06's band edges", "program": "VASP 6.6.1, with our DFT code for the band edges and the permittivity, and pydefect 0.10.1 for the correction", "known_error": "Twenty-four acceptors' levels were 0.26 eV from measured ones on average, and mostly too deep; formation energies were 0.5 eV off for Schottky and Frenkel pairs, nearly all in halides, and a like calculation of neutral oxygen vacancies was 0.8 eV off."}, "notes": ["Charges from +1 to −1 were calculated, in a supercell of 48 atoms whose images lie 10.7 Å apart. There, at one mean-value k-point, away from Γ, VASP relaxed eight defect structures with PBEsol, and then, with r²SCAN+rVV10, the best at each charge that the defect held. A relaxation stops, often at its first step in the second functional, once it is predicted to gain under 4 meV more in the first or 8 meV in the second, and that gain is counted. One that runs out of steps may have up to 50 meV left. The size correction (after Kumagai and Oba) uses a static permittivity of 10.5.", "Only the nearest neighbours are listed, so longer bonds may be left out.", "The remaining notes are on the crystal's structure and ground state.", "The gap in r²SCAN+rVV10 is typically 20 to 30% too narrow, by our tests.", "With spin–orbit coupling a gap in r²SCAN+rVV10 is usually too narrow, so it needn't be nearer the real one than the gap without."], "values": {"host_band_gap_eV": 2.04, "stable_charges": [0, -1], "transition_levels": [{"charges": "0/-1", "above_valence_band_eV": 0.08, "below_conduction_band_eV": 1.96, "kind": "shallow acceptor"}], "formation_energy_with_fermi_level_at_valence_band_top_eV": {"+1": 1.43, "0": 0.84, "-1": 0.92}, "formation_energy_with_fermi_level_in_mid_gap_eV": -0.1, "growth_for_these_energies": {"favours_the_defect": "most", "chemical_potentials_from_elements_at_0_K_eV": {"Li": -1.77, "Cd": -1.03}, "in_equilibrium_with": ["the phases into which the crystal would decompose, in its place", "elemental Te", "solid ZnTe from the Materials Project", "solid Li₂Te from the Materials Project"]}}, "structure": {"cell": {"a": 6.192}, "sites": [["Cd", "1a", 0, 0, 0], ["Zn", "3c", 0, 0.5, 0.5], ["Te", "4e", 0.2598, 0.2598, 0.2598]], "relaxed_in": "r²SCAN+rVV10", "starting_structure": "an ordered model of a disordered alloy, made by putting other elements into a structure from the Materials Project or the Crystallography Open Database and relaxing it with the learned potential PET-OMat"}, "ground_state": {"method": "r²SCAN+rVV10", "program": "our DFT code", "energy_above_hull_meV_per_atom": 11, "magnetic_order": "none"}, "notes_on_the_results": {"notes": ["Aligned by the mean electrostatic potential, HSE06's valence-band top lies 0.25 eV below r²SCAN+rVV10's, and its conduction-band bottom 0.23 eV above r²SCAN+rVV10's, whose gap is 1.57 eV with the supercell's settings. These values leave out spin–orbit coupling, which narrows the ground state's gap by 0.27 eV. Unless it is said below, a deep level stays put while those edges move, so its depth changes by that edge's shift.", "The level (0/−1) is shallow: no deeper state of its hole was found by a search that began in PBEsol, and a hydrogen-like model with a calculated band mass of 0.63 free-electron masses binds it by roughly 0.078 eV. No positive state was found to be stable in the gap (though the crossing (+1/−1) lies only 0.25 eV inside the valence band).", "At a charge of −1, it has 4 Te at 2.67 Å, where Cd had 4 Te at 2.79 Å.", "At a charge of +1 it or the atoms near it can rearrange, but the best such structure that was found misses being stable by 0.58 eV where it comes nearest: it has 4 Te at 2.55 to 2.72 Å, where Cd had 4 Te at 2.79 Å, and lies 0.4 Å off the site, and 2 Te atoms have moved 0.9 Å off their sites.", "These energies put the crystal 11 meV per atom above its competing phases of other formulas, which is within the functional's error, so it is taken as level with them, which narrows the chemical potentials' range or fixes them.", "With the Fermi level less than 1.12 eV below the conduction-band bottom its energy is below zero, so it would form until it had pushed the Fermi level back."]}, "run_times": {"this_property": ["Our DFT code, r²SCAN single point, 2 runs (8 atoms): 6 s (54 k-points) and 10 s (256 k-points) on 4 vCPUs (AMD EPYC).", "Our DFT code, r²SCAN single point with band energies, 3 runs (8 atoms): from 6 s (5×5×5 k-mesh, bands at 4 k-points) to 10 s (54 k-points, bands at 19 k-points) on 4 vCPUs (AMD EPYC), summing to 25 s.", "Our DFT code, HSE06 single point with band energies (8 atoms, 54 k-points, bands at 1 k-point): 18 s on 16 vCPUs (AMD EPYC).", "Our DFT code, r²SCAN DFPT Γ-point phonons, permittivity and Born charges with their ground state (8 atoms, 54 k-points, 6×6×6 k-mesh for the density and further k-points of its own for the field's response): 75 s on 4 vCPUs (AMD EPYC).", "pydefect, finite-size charge corrections, 11 runs: 1 to 3 s each on 4 vCPUs, summing to 23 s.", "Its runs, timed or not, include those on the perfect crystal, and any on an element, but not those behind its hull of competing phases."]}}